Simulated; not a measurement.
{"formula": "Nb2Se3", "space_group": "P3m1", "property": "one free layer's structure and bands, and the energy to peel it off the crystal", "method": {"name": "r²SCAN+rVV10", "program": "dft", "known_error": "Layers with moments or a Hubbard U are all but untested against measurement, and in our tests of r²SCAN+rVV10 on others its exfoliation energies lay within the wide scatter of measurements for three crystals and 35% under the one measurement for a fourth, and of gapless layers only graphene has been compared, whose work function it put 0.3 eV too low."}, "notes": ["The layer is polar, so its work functions are for its lower face and then its upper one, by the heights in its structure.", "The layer's values leave out spin–orbit coupling.", "The free layer keeps the order of spins that it has within the crystal, and no other was tried.", "r²SCAN can give a metal moments that the real one lacks, so the layer's may be false, and so may the bands that it has with them.", "The shortest contact between the crystal's layers is Se–Se.", "The layer was relaxed with about 14 Å of vacuum between its images, keeping its symmetry, and wasn't tested for distortions or unstable vibrations. Its cell is converged to about 0.3% by its stress, with any steps made between relaxations in fixed cells.", "The space group and the ground state are the bulk crystal's, as are the sizes of the errors in the later notes, though their warnings about the method hold for the layer too."], "caution": "The crystal's structure or ground state is in some doubt; see the notes after the results.", "values": {"exfoliation_energy_meV_per_Å2": 24.7, "exfoliation_energy_meV_per_atom": 51, "layer_band_gap_eV": 0.0, "layer_states_at_fermi_level_per_eV_per_atom": 0.38, "layer_work_function_eV": [5.37, 5.18], "layer_step_in_vacuum_level_eV": 0.19, "layer_magnetic_order": "ferromagnetic", "layer_net_moment_μB_per_formula_unit": 0.29, "layer_thickness_between_outermost_nuclei_Å": 6.81, "layer_strain_when_freed_percent": 0.0, "layer_spacing_in_the_crystal_Å": 9.92, "shortest_contact_between_layers_Å": 3.69}, "structure": {"free_layer": {"layer_group_in_its_standard_setting": "p3m1", "cell": {"a": 3.438, "b": 3.438, "gamma": 120.0}, "columns": ["element", "x", "y", "height_Å", "moment_within_its_sphere_μB"], "atoms": [["Nb", 0.3333, 0.6667, -1.729, 0.03], ["Nb", 0.3333, 0.6667, 1.745, 0.17], ["Se", 0.0, 0.0, -3.407, 0.01], ["Se", 0.0, 0.0, -0.04, 0.0], ["Se", 0.6667, 0.3333, 3.407, 0.0]], "relaxed_in": "r²SCAN+rVV10"}, "bulk_crystal": {"cell": {"a": 3.438, "c": 9.92}, "sites": [["Nb", "1a", 0, 0, 0], ["Nb", "1a", 0, 0, 0.3509], ["Se", "1b", "1/3", "2/3", 0.1703], ["Se", "1b", "1/3", "2/3", 0.8311], ["Se", "1c", "2/3", "1/3", 0.5179]], "relaxed_in": "r²SCAN+rVV10", "starting_structure": "a calculated one from the Alexandria database"}}, "ground_state": {"method": "r²SCAN+rVV10", "program": "dft", "energy_above_hull_meV_per_atom": 94, "magnetic_order": "ferromagnetic", "kind_of_order_is_decided_in_this_method": false}, "notes_on_the_results": {"notes": ["The remaining notes are on the crystal's structure and ground state.", "Another structure of this formula, a measured one (COD 2107255) in space group P2_1/m, lies 65 meV per atom below the crystal.", "The magnetic order is undecided, since the lowest states are too close to rank with confidence. DFT often gives a metal weak moments that the real one lacks, so this one's may not be real."]}, "run_times": {"this_property": ["r²SCAN+rVV10 single point, 5 runs (5 atoms, 1,792 k-points, spin-polarised): 13 to 56 s each on 16 vCPUs (AMD EPYC), summing to 2.4 min.", "r²SCAN+rVV10 single point, 2 runs (5 atoms, 256 k-points, spin-polarised, cell with vacuum): 17 to 23 s each on 4 vCPUs (AMD EPYC).", "r²SCAN+rVV10 relaxation in a fixed cell, 2 runs (5 atoms, 256 k-points, spin-polarised, cell with vacuum): 11 s (4 steps) and 11 s (5 steps) on 16 vCPUs (AMD EPYC).", "r²SCAN+rVV10 single point with band energies (5 atoms, 256 k-points, bands at 168 k-points, spin-polarised, cell with vacuum): 19 s on 16 vCPUs (AMD EPYC).", "Together these used 53 vCPU-minutes."]}}